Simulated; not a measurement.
{"formula": "TiFeIrIn", "space_group": "F-43m", "property": "magnetic moments under pressure", "method": {"name": "r²SCAN, from cells of slightly less and more volume with the shape and atoms relaxed, at 0 K", "program": "dft", "known_error": "In our tests of r²SCAN on three strongly magnetic metals, the net moment's fall with pressure was within 12% of the measured one in two of them, but three times too small in YFe₂, and in 29 crystals whose d ln m/d ln V was 1 or more, another meta-GGA found no magnetic order in half, and typically differed by a factor of two in the rest."}, "notes": ["The values leave out spin–orbit coupling.", "The remaining notes are on the crystal's structure and ground state.", "r²SCAN puts the magnetic metals Cr, Fe and Co too low in energy beside many of their compounds, so one that has been made can seem unstable, most of all where that element is among its competing phases.", "r²SCAN can give a metal moments that are too large, or that the real one lacks, and can choose the wrong order."], "caution": "Some of these results are doubtful; see the notes after them.", "values": {"log_moment_slope_with_log_volume": 1.45, "hydrostatic_bulk_modulus_GPa": 166}, "structure": {"cell": {"a": 6.259}, "sites": [["Ti", "4a", 0, 0, 0], ["Fe", "4c", 0.25, 0.25, 0.25], ["Ir", "4d", 0.75, 0.75, 0.75], ["In", "4b", 0.5, 0.5, 0.5]], "relaxed_in": "r²SCAN", "starting_structure": "a calculated one from the Open Quantum Materials Database"}, "ground_state": {"method": "r²SCAN", "program": "dft", "energy_above_hull_meV_per_atom": 132, "magnetic_order": "antiferromagnetic"}, "notes_on_the_results": {"notes": ["With 2% less and more volume (steps of 0.02 in ln V), and the shape and atoms relaxed, in the same magnetic order, the pressure changes by +3.46 and −3.18 GPa, which is a bulk modulus of 166 GPa.", "The integral of the spin density's size, which is 0.79 μB per atom, changes by −3.12% when squeezed and by +2.69% when stretched, so d ln m/d ln V is 1.45.", "Its elastic constants didn't settle whether the structure is mechanically stable, and these results are for it with its symmetry kept.", "The remaining notes are on the crystal's structure and ground state.", "In its magnetic order, a distortion strains the crystal by up to 0.7%, which is averaged out in the structure that is given."]}, "run_times": {"this_property": ["r²SCAN relaxation in a fixed cell, 7 runs (16 atoms, 392 k-points, spin-polarised, 1 step): 20 to 84 s each on 16 vCPUs, summing to 6.0 min."]}}